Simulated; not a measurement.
{"step": "TaCl5* → TaCl4* + Cl*", "face": "TaSi₂(10-12)", "about": "Part of a network of reactions for the thermal atomic layer deposition of TaSi2 on itself. The slab was cut from the crystal at rev-vdW-DF2's lattice (a = 4.800, c = 6.586 Å), and is 7.6 Å thick, with its lowest 52% of atoms held and Si outermost. In rev-vdW-DF2 it had the lowest surface energy of 24 endings of 6 low-index faces that aren't polar, each in its smallest cell, at chemical potentials midway between those of the film's equilibria with its two neighbouring solids. In rev-vdW-DF2's tests of this slab with Cl, CO and an adatom, a finer k-mesh than the energies' moved an energy of adsorption by up to 0.009 eV (0.6%), a wider cell (where the site was the same) by 0.01 eV (0.7%), and more held layers by 0.06 eV (3.8%), where the percentages are of those energies' mean size.", "method": "Plane-wave PAW DFT in our DFT code. rev-vdW-DF2 made the structures and vibrations, from starts that learned potentials proposed, and r²SCAN+rVV10, optB88-vdW and RPBE are single points on those structures. optB88-vdW is close kin to rev-vdW-DF2, so their agreement shows little, and RPBE has no dispersion, so it binds large fragments too weakly. A star marks what is adsorbed. Each fragment is alone in its cell on a clean face, where a film that grows is crowded and rough. Energies are electronic, with no zero-point energy unless they say so. The slab is Ta27Si60, with its lowest 45 atoms held, in a cell of 1.53 nm² by 25 Å, with a dipole correction. Its k-mesh is 2×2 shifted for structures and 3×3 shifted for energies, which are extrapolated from a Gaussian smearing of 0.2 eV. Each energy had a search for lower electronic states. rev-vdW-DF2's also tested for a magnet, and the other methods have spin only where it found one. Wavenumbers are with the slab held still, so by the reduced mass the stretch of a bond to one of its atoms is too low, by up to about half where that atom is much the lighter. Reactants and products are each at their lowest found, and apart, from runs that aren't among those timed here. For a metal complex that any cycle doses, a whole silane, H2, O2, O3 and N2O, that is only among the forms in which it lands from the gas. Free molecules and solids were relaxed in rev-vdW-DF2 too, in cells and meshes of their own, and each method has one cutoff for them and the slab. Atoms count as bonded within 1.22 times the sum of their covalent radii plus 0.1 Å, and hollows of different stacking aren't told apart.", "search": "The learned potential PET-MAD began 18 scans and 40 guesses with the bonds half made, and refined the lowest, which it also tried at 24 other places. Another learned potential climbed from 32 copies of the lowest tops. DFT tried 4 of the lowest paths, and a lower one may exist. Moves between sites and conformers are taken to be faster than the step. One calculator jumped between all these structures, which is the likely cause of any warning on its trajectory's energy.", "known_errors": ["Against 15 barriers of small molecules on Ru, Rh, Ir and NiAl, derived from measurements (three are those of functionals that match molecular beams, one of them RPBE), the mean absolute error was 0.41 eV (46% of the mean size) in rev-vdW-DF2, 0.50 (55%) in r²SCAN+rVV10, 0.35 (39%) in optB88-vdW and 0.16 (18%) in RPBE. On average rev-vdW-DF2 put the 7 from the gas 0.56 eV (77%) too low, the 5 splittings on the surface 0.29 eV (31%) too low and the 3 recombinations 0.28 eV (22%) too high. In rev-vdW-DF2, 29 differences between them of over 0.2 eV (0.87 on average) were 58% off, and 86% had the right sign. So rev-vdW-DF2 missed our pass mark (0.2 eV and 25%, with differences under 50% off and 85% right in sign). RPBE met it. Trends between faces are barely tested. No measured case had a halogen, a precursor or a large ligand, or was on Mo or a silicide.", "In all 26 whole reactions that were checked against tabulated enthalpies (of metal halides, carbonyls and RuO₄), all four methods put the way from the gaseous precursor to the film too far uphill, by a mean 1.6 to 1.9 eV a molecule (47% to 57% of the mean size). Their spread doesn't show this error, and how it's shared among the steps is unknown.", "A random 162 steps were searched again on PET-MAD alone, about three times as hard and from another seed. In rev-vdW-DF2 its top was over 0.1 eV lower (about 14% of a typical barrier) in 24, and that much higher in 11. Only 10 of the lower ones were converged saddles that lead to the products, and those were at most 0.5 eV lower.", "As a test of the program alone, VASP made r²SCAN+rVV10 single points on the same structures for 1099 steps of smaller fragments without spin. Its barriers differed from our DFT code's by a mean 0.004 eV (0.6% of their mean size), and by at most 0.03."], "outcome": "The top is a saddle that was converged on DFT's forces, with a negative curvature along its mode. DFT relaxations from its two sides gave the structures before and after it. Those could stop at 0.05 eV/Å, so either may be a shelf and no true minimum.", "top_above_the_reactants_eV": {"rev-vdW-DF2": 0.28, "r²SCAN+rVV10": 0.27, "optB88-vdW": 0.27, "RPBE": 0.24, "range": "0.04 eV, 15% of their mean size (0.01 eV without RPBE)"}, "top_above_the_free_molecule_eV": {"rev-vdW-DF2": -1.53, "r²SCAN+rVV10": -1.59, "optB88-vdW": -1.39, "RPBE": 0.18, "range": "1.77 eV, 151% of their mean size (0.20 eV without RPBE)", "signs": "differ, but only by RPBE's"}, "reaction_energy_eV": {"rev-vdW-DF2": -0.42, "r²SCAN+rVV10": -0.5, "optB88-vdW": -0.37, "RPBE": -0.42, "range": "0.13 eV, 30% of their mean size (0.13 eV without RPBE)", "signs": "agree"}, "rates": {"about": "By transition-state theory, at kT/h over the highest in free energy of the top and the two sides, with no tunnelling, diffusion or count of equivalent paths. Where two fragments meet, a constant is per site, and is to be multiplied by both coverages. The adsorbate's atoms vibrate harmonically on a rigid slab, with imaginary modes and those under 50 cm⁻¹ raised to that, which understates the entropy of what is loosely bound.", "°C": [200, 300, 400], "forward": {"rev-vdW-DF2_zero_point_change_to_the_top_eV": -0.02, "rev-vdW-DF2_prefactor_over_the_top_at_300_°C_per_s": "9.6e+12", "log10_rate_constant_per_s": {"rev-vdW-DF2": [10.2, 10.7, 11.0], "r²SCAN+rVV10": [10.3, 10.8, 11.1], "optB88-vdW": [10.3, 10.8, 11.1], "RPBE": [10.6, 11.1, 11.4], "range": [0.4, 0.4, 0.4], "range_without_RPBE": [0.1, 0.1, 0.1]}}, "backward": {"rev-vdW-DF2_zero_point_change_to_the_top_eV": 0.0, "rev-vdW-DF2_prefactor_over_the_top_at_300_°C_per_s": "2.8e+12", "log10_rate_constant_per_s": {"rev-vdW-DF2": [5.0, 6.3, 7.2], "r²SCAN+rVV10": [4.2, 5.6, 6.6], "optB88-vdW": [5.6, 6.8, 7.6], "RPBE": [5.4, 6.6, 7.5], "range": [1.4, 1.2, 1.0], "range_without_RPBE": [1.4, 1.2, 1.0]}}, "from_the_gas": {"about": "Of an ideal gas that is trapped at every collision, and then either leaves or takes this step, on 15 sites a nm².", "collisions_per_site_and_s_at_10_Pa": [4300.0, 3900.0, 3600.0], "log10_chance_per_collision": {"rev-vdW-DF2": [0.0, 0.0, 0.0], "r²SCAN+rVV10": [0.0, 0.0, 0.0], "optB88-vdW": [0.0, 0.0, 0.0], "RPBE": [-8.0, -7.5, -7.1], "range": [8.0, 7.5, 7.1], "range_without_RPBE": [0.0, 0.0, 0.0]}}}, "in_rev-vdW-DF2": {"apart": {"TaCl5*": "Ta to 5 Si and 2 Ta; Cl to 1 Si (×2); Cl to 1 Ta (×2)", "TaCl4*": "Ta to 5 Si and 2 Ta; Cl to 1 Si (×2); Cl to 1 Ta (×2)", "Cl*": "Cl to 1 Si and 1 Ta"}, "along_the_path": {"before": {"eV_against_the_top_on_the_structures_mesh": -0.26, "parting_Ta1–Cl4_Å": 2.53, "bonded": "Ta to 5 Si and 2 Ta; Cl to 1 Si (×2); Cl to 1 Ta (×2)"}, "top": {"eV_against_the_top_on_the_structures_mesh": 0.0, "parting_Ta1–Cl4_Å": 3.15, "bonded": "Ta to 5 Si and 2 Ta; Cl to 1 Si (×2); Cl to 1 Ta (×2)"}, "after": {"eV_against_the_top_on_the_structures_mesh": -0.85, "parting_Ta1–Cl4_Å": 4.18, "bonded": "Ta to 5 Si and 2 Ta; Cl to 1 Si (×2); Cl to 1 Si and 1 Ta; Cl to 1 Ta"}}, "at_the_top": {"bonds_to_the_slab_Å": {"Ta1–Si(s)": [2.53, 2.79, 2.97, 3.03, 3.28], "Ta1–Ta(s)": [3.21, 3.4], "Cl2–Si(s)": [2.21], "Cl4–Ta(s)": [2.48], "Cl5–Ta(s)": [2.5], "Cl6–Si(s)": [2.21]}, "own_bonds_Å": {"Ta1–Cl2": 2.7, "Ta1–Cl3": 2.37, "Ta1–Cl5": 2.56, "Ta1–Cl6": 2.75}, "bader_charge_e": -1.46, "bader_charges_e": {"Ta1": 1.55, "Cl2": -0.67, "Cl3": -0.54, "Cl4": -0.56, "Cl5": -0.57, "Cl6": -0.66}, "work_function_eV": {"clean": 4.94, "with_it": 5.45}, "d_band_centre_of_the_bonded_atoms_when_clean_eV": 0.62, "largest_move_of_a_slab_atom_Å": 0.32, "wavenumbers_cm-1": "139i 50 68 91 94 108 112 129 135 137 162 170 222 259 263 269 273 320", "structure_Å": "Ta1 0.00 0.00 1.26; Cl2 -0.01 -2.59 2.04; Cl3 -0.42 0.11 3.59; Cl4 -2.90 -1.12 1.72; Cl5 0.45 2.47 1.77; Cl6 2.59 0.14 2.16; Si(s) -0.13 -0.10 -1.53; Ta(s) 0.73 2.42 -0.72; Ta(s) -2.52 -1.13 -0.72; Si(s) 1.69 -1.62 -0.65; Si(s) 2.60 0.73 0.03; Si(s) -0.74 -2.93 -0.02; Si(s) -1.80 1.31 0.07"}}, "run_times": ["a search for a fragment's poses with the learned potential PET-MAD (93 atoms): 1,652 s on 16 vCPUs (AMD EPYC).", "a search for a step's saddles with the learned potential PET-MAD (93 atoms): 763 s on 16 vCPUs (AMD EPYC).", "rev-vdW-DF2 search for a saddle and its ends in our DFT code, with the learned potential PET-MAD choosing the steps, 2 runs (93 atoms): 735 to 1,425 s each on 16 vCPUs (AMD EPYC).", "rev-vdW-DF2 relaxation of a slab in our DFT code (87 atoms): 36 s on 16 vCPUs (AMD EPYC).", "rev-vdW-DF2 single point on a slab in our DFT code, with a search for lower electronic states, 3 runs (87 to 93 atoms): 24 to 425 s each on 16 vCPUs (AMD EPYC).", "r²SCAN+rVV10 single point on a slab in our DFT code, with a search for lower electronic states, 2 runs (87 to 93 atoms): 135 to 251 s each on 16 vCPUs (AMD EPYC).", "optB88-vdW single point on a slab in our DFT code, with a search for lower electronic states, 2 runs (87 to 93 atoms): 43 to 100 s each on 16 vCPUs (AMD EPYC, Intel Xeon).", "RPBE single point on a slab in our DFT code, with a search for lower electronic states, 2 runs (87 to 93 atoms): 48 to 85 s each on 16 vCPUs (AMD EPYC, Intel Xeon).", "searches for saddles and their ends with a learned potential, and not DFT (93 atoms): 16 s on one shared H100.", "rev-vdW-DF2 force constants of an adsorbate by finite differences in our DFT code (93 atoms): 954 s on 16 vCPUs (AMD EPYC)."]}